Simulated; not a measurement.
{"material": "amorphous Mg₀.₈Si₀.₂O₁.₂ on monolayer MoSe₂", "family": "amorphous insulators on monolayer channels", "design": {"channel": "MoSe2", "host": "Mg", "guest": "Si", "share": 0.2, "nitrogen": 0}, "what": "one periodic stack of amorphous Mg₀.₈Si₀.₂O₁.₂ and monolayer MoSe₂, with two interfaces", "formula": "Mg56Mo12H8O88Se24Si14", "method": "A stack is periodic, with one perfect trigonal prismatic sheet of 12 formula units between the two faces of a film of the insulator. The film was melted and quenched alone by the learned potential PET-MAD, with every mass set to 25 u, and four hydrogens on each face, which extra anions balance (two H₂O in an oxide). Restraints kept it within 21 Å, the anions apart, and each hydrogen on an anion near its face. That potential, with D3's dispersion, laid the sheet on the film and set the stack's height. Then r²SCAN+rVV10 relaxed its atoms for up to about eight steps at Γ, and r²SCAN at one other k-point lined up the sheet and the film's middle by the potentials at their atoms. The insulator's edges are medians over 6 cells of the glass alone, which PET-MAD quenched and r²SCAN relaxed. They are from PBE0 with 1/ε∞ of exact exchange, in one snapshot of PET-MAD's zero-point and 300 K vibrations. The sheet is cut from the 2H crystal, as r²SCAN+rVV10 relaxes that. Its edges are the free sheet's in HSE06, each moved as spin–orbit coupling moves r²SCAN's. The code is our DFT code, but for the crystal, the spin–orbit shifts and the glass's ε∞, which are VASP's.", "check_against_measurements": {"summary": "This method failed its check, against 20 barriers for holes by photoemission on MoS₂ and WS₂ of one or more layers. A change of insulator was 1.31 eV off (root mean square), where 0.5 was allowed and predicting no change gives 1.28. The values were 1.0 eV off, and the worst, one each of TiO₂ and ZnO, 2.5 eV. Three changes of channel on silica were 0.95 eV off, against 0.57. Six conduction edges by internal photoemission were from 0.4 eV too low to 1.4 eV too high. These figures are from before hydrogen was tethered to the anions in the melt. The channel's gap, which the barrier for electrons subtracts, is unchecked, as are the density, the permittivity and the bonds.", "properties": {}}, "caveats": ["The barriers rest on the dipoles of the film's faces, which the potential and the assumed amount of hydrogen set, and the standard errors leave that out. The potential feels no long-range field, and nothing keeps a film unpolarised. So a stack's barriers are for the film's middle, between faces whose own can differ by 2 eV. An insulator that is grown on a sheet may meet it quite differently, and its screening of the sheet's gap isn't included.", "A stack has a gap if r²SCAN gives it over 0.3 eV at its one k-point. The others are averaged in, and the mean is unsound if they are the majority.", "By our own rule, a cell is partly crystallised if its cations' strongest Bragg peak is over half a perfect crystal's. Glassy ones have 0.15 to 0.4 of it, and some lie between.", "The hybrid's gaps of these glasses can miss those of real films by about 2 eV either way. Silica's is 9.9 eV against a measured 8.9 (Afanas'ev and Stesmans, 2000).", "The quick quench leaves defects in some films, such as molecules of water, or silicon with under four anions."], "this_stack": {"electron_barrier_ev": 2.594, "hole_barrier_ev": 2.222, "r2scan_gap_at_one_k_point_ev": 1.414}, "mean_of_all_stacks": {"electron_barrier_ev": 2.784, "hole_barrier_ev": 2.032, "percent_with_a_gap": 100.0}, "partly_crystallised": false, "strongest_bragg_peak_of_the_cations": 0.15, "closest_pair_across_without_hydrogen": {"atoms": "Se–O", "angstrom": 2.99}, "hydrogens_on_no_anion": 0, "oxygens_with_two_or_more_hydrogens": 0, "silicons_with_under_four_anions": 0, "quench_ps": 15.3, "structure_from_learned_potential": {"lattice_angstrom": [[11.46, 0.0, 0.0], [-5.73, 9.924, 0.0], [0.0, 0.0, 25.444]], "sites_fractional": [["Mo", 0.1355, 0.6466, 0.0649], ["Se", 0.7973, 0.3106, 0.9998], ["Se", 0.7991, 0.3123, 0.1285], ["Mo", 0.299, 0.9771, 0.0641], ["Se", 0.9697, 0.6463, 0.9998], ["Se", 0.9671, 0.6465, 0.129], ["Mo", 0.1331, 0.1452, 0.0637], ["Se", 0.8014, 0.8131, 0.9979], ["Se", 0.7993, 0.8128, 0.128], ["Mo", 0.3013, 0.4791, 0.0644], ["Se", 0.967, 0.1463, 0.9984], ["Se", 0.9659, 0.1444, 0.1286], ["Mo", 0.466, 0.8118, 0.0637], ["Se", 0.1354, 0.4797, 0.0003], ["Se", 0.134, 0.4785, 0.1295], ["Mo", 0.4644, 0.3099, 0.0635], ["Se", 0.1345, 0.9792, 0.9989], ["Se", 0.1329, 0.9789, 0.1291], ["Mo", 0.6326, 0.6472, 0.0624], ["Se", 0.2996, 0.312, 0.9985], ["Se", 0.2994, 0.3109, 0.1289], ["Mo", 0.7998, 0.9794, 0.0632], ["Se", 0.4652, 0.6451, 0.998], ["Se", 0.4679, 0.6466, 0.1287], ["Mo", 0.6313, 0.1435, 0.0642], ["Se", 0.2993, 0.8116, 0.9989], ["Se", 0.3006, 0.8125, 0.1299], ["Mo", 0.8005, 0.4796, 0.0636], ["Se", 0.4654, 0.1439, 0.9985], ["Se", 0.4643, 0.1431, 0.1287], ["Mo", 0.9679, 0.8133, 0.0638], ["Se", 0.6315, 0.4772, 0.9988], ["Se", 0.632, 0.4807, 0.1261], ["Mo", 0.9668, 0.3118, 0.0642], ["Se", 0.6327, 0.9788, 0.9985], ["Se", 0.6331, 0.9779, 0.1289], ["O", 0.1899, 0.5366, 0.5109], ["O", 0.9273, 0.5542, 0.8046], ["O", 0.6549, 0.4611, 0.8234], ["Mg", 0.8873, 0.7478, 0.6483], ["O", 0.4745, 0.1948, 0.7768], ["Mg", 0.9427, 0.6802, 0.2777], ["Mg", 0.2676, 0.2388, 0.3204], ["Mg", 0.4899, 0.1336, 0.2546], ["Mg", 0.0648, 0.1262, 0.5964], ["Mg", 0.2988, 0.9099, 0.7021], ["O", 0.7257, 0.2295, 0.8425], ["O", 0.2083, 0.0866, 0.5799], ["O", 0.3744, 0.9566, 0.6331], ["Mg", 0.4472, 0.9198, 0.4189], ["O", 0.946, 0.2719, 0.538], ["O", 0.2939, 0.6272, 0.3173], ["O", 0.3344, 0.3787, 0.3799], ["O", 0.0549, 0.2737, 0.456], ["O", 0.1946, 0.3225, 0.597], ["Mg", 0.6186, 0.9423, 0.5048], ["Mg", 0.1825, 0.0903, 0.5001], ["Mg", 0.7095, 0.9216, 0.62], ["O", 0.6232, 0.0342, 0.7643], ["Si", 0.5522, 0.4149, 0.6658], ["Si", 0.3483, 0.0673, 0.806], ["Mg", 0.6007, 0.4753, 0.2756], ["O", 0.9713, 0.3655, 0.6357], ["Mg", 0.9096, 0.8009, 0.4056], ["O", 0.6163, 0.7983, 0.7697], ["Mg", 0.4153, 0.8074, 0.6243], ["O", 0.552, 0.0649, 0.4755], ["O", 0.5285, 0.2817, 0.443], ["O", 0.7933, 0.0708, 0.4724], ["O", 0.8995, 0.982, 0.2811], ["O", 0.1414, 0.7433, 0.8707], ["O", 0.2639, 0.5981, 0.8132], ["O", 0.9616, 0.4124, 0.8929], ["Mg", 0.6405, 0.7089, 0.6981], ["O", 0.5565, 0.5781, 0.4429], ["Mg", 0.1925, 0.8896, 0.4339], ["O", 0.612, 0.3264, 0.2319], ["O", 0.8579, 0.7828, 0.7242], ["Si", 0.661, 0.0639, 0.3262], ["O", 0.7403, 0.8047, 0.4034], ["O", 0.5256, 0.4493, 0.6044], ["O", 0.2828, 0.8615, 0.3702], ["Si", 0.9411, 0.1617, 0.4942], ["Mg", 0.0073, 0.4272, 0.4595], ["Si", 0.3618, 0.443, 0.7245], ["O", 0.089, 0.483, 0.3894], ["O", 0.8107, 0.1331, 0.3525], ["O", 0.5821, 0.8739, 0.6781], ["O", 0.9993, 0.0745, 0.5219], ["Mg", 0.1663, 0.4377, 0.6445], ["Si", 0.8807, 0.2389, 0.5981], ["Mg", 0.8121, 0.3897, 0.6577], ["Mg", 0.1952, 0.3774, 0.5239], ["Mg", 0.5381, 0.0829, 0.5955], ["O", 0.7364, 0.2342, 0.5965], ["O", 0.7166, 0.7547, 0.6258], ["O", 0.8957, 0.5757, 0.6334], ["Mg", 0.9696, 0.7701, 0.8742], ["O", 0.7432, 0.5313, 0.5362], ["Mg", 0.9091, 0.8744, 0.5157], ["Mg", 0.2238, 0.6691, 0.3848], ["Mg", 0.0883, 0.6501, 0.6517], ["O", 0.805, 0.7264, 0.8262], ["O", 0.2042, 0.401, 0.7187], ["O", 0.3887, 0.8199, 0.7465], ["O", 0.0714, 0.5675, 0.7227], ["O", 0.003, 0.378, 0.7954], ["Mg", 0.6447, 0.3657, 0.5754], ["Mg", 0.4249, 0.3845, 0.4446], ["O", 0.4895, 0.8207, 0.862], ["Mg", 0.735, 0.1642, 0.4229], ["O", 0.3192, 0.0521, 0.47], ["O", 0.8057, 0.588, 0.9014], ["O", 0.2404, 0.7575, 0.4622], ["Si", 0.1577, 0.6586, 0.5115], ["O", 0.6694, 0.4167, 0.3389], ["Si", 0.6967, 0.5954, 0.8618], ["O", 0.5926, 0.6241, 0.3185], ["O", 0.4987, 0.2023, 0.5453], ["Mg", 0.0895, 0.4639, 0.3058], ["O", 0.9933, 0.5758, 0.4977], ["O", 0.1108, 0.8339, 0.6732], ["Mg", 0.9436, 0.1676, 0.2958], ["Mg", 0.1807, 0.9101, 0.5998], ["Mg", 0.8192, 0.8882, 0.7911], ["O", 0.0881, 0.2209, 0.8464], ["Mg", 0.5351, 0.2387, 0.3652], ["O", 0.57, 0.9274, 0.5766], ["Mg", 0.2586, 0.9667, 0.3077], ["O", 0.077, 0.8723, 0.2619], ["O", 0.9453, 0.5194, 0.3016], ["Mg", 0.6563, 0.2191, 0.7701], ["O", 0.2571, 0.6397, 0.6491], ["O", 0.3936, 0.3997, 0.268], ["O", 0.7028, 0.782, 0.5082], ["O", 0.0227, 0.0168, 0.7815], ["Mg", 0.3954, 0.5271, 0.3238], ["Mg", 0.7991, 0.4934, 0.4705], ["Si", 0.0035, 0.9318, 0.2997], ["Si", 0.4761, 0.1536, 0.4837], ["O", 0.272, 0.1468, 0.8321], ["Si", 0.6264, 0.7409, 0.4492], ["O", 0.4011, 0.3429, 0.6931], ["Mg", 0.6682, 0.5749, 0.3779], ["O", 0.377, 0.4354, 0.7888], ["O", 0.7925, 0.0198, 0.8481], ["Mg", 0.403, 0.8145, 0.2928], ["Mg", 0.1502, 0.346, 0.3895], ["O", 0.5307, 0.8102, 0.4471], ["O", 0.7763, 0.598, 0.2375], ["O", 0.6649, 0.1589, 0.279], ["Si", 0.9528, 0.4631, 0.7602], ["Mg", 0.7892, 0.3552, 0.2644], ["O", 0.6099, 0.3153, 0.653], ["Mg", 0.2714, 0.6212, 0.7272], ["Mg", 0.3452, 0.2812, 0.578], ["O", 0.598, 0.9036, 0.3139], ["O", 0.8372, 0.6098, 0.4119], ["O", 0.8786, 0.1, 0.6155], ["Mg", 0.7941, 0.4196, 0.8635], ["O", 0.3933, 0.1649, 0.3135], ["O", 0.3752, 0.9418, 0.2578], ["Mg", 0.4683, 0.65, 0.8246], ["O", 0.3043, 0.299, 0.5027], ["Mg", 0.0554, 0.8973, 0.7368], ["Mg", 0.1768, 0.3823, 0.7991], ["Si", 0.0999, 0.0853, 0.8372], ["Mg", 0.855, 0.4736, 0.3702], ["Mg", 0.0893, 0.5568, 0.847], ["O", 0.8073, 0.3697, 0.733], ["Si", 0.5551, 0.8855, 0.7397], ["Mg", 0.4611, 0.3378, 0.8131], ["Mg", 0.6575, 0.6324, 0.5652], ["Mg", 0.6095, 0.0267, 0.8453], ["O", 0.0403, 0.9644, 0.8793], ["O", 0.122, 0.3027, 0.3161], ["Mg", 0.7892, 0.6013, 0.7622], ["O", 0.563, 0.5979, 0.8754], ["O", 0.9671, 0.8206, 0.5771], ["O", 0.04, 0.9034, 0.4593], ["Mg", 0.9058, 0.2298, 0.8486], ["O", 0.941, 0.3136, 0.2499], ["O", 0.1592, 0.7334, 0.5663], ["O", 0.1254, 0.0394, 0.3368], ["O", 0.6503, 0.5353, 0.7048], ["O", 0.897, 0.7895, 0.3301], ["Mg", 0.9363, 0.6398, 0.5605], ["O", 0.2385, 0.9517, 0.7672], ["O", 0.5727, 0.081, 0.3745], ["Mg", 0.7211, 0.8221, 0.3229], ["Mg", 0.3232, 0.8056, 0.8253], ["O", 0.8205, 0.3545, 0.4339], ["O", 0.4089, 0.9991, 0.8445], ["O", 0.4418, 0.5971, 0.707], ["H", 0.7761, 0.6531, 0.2092], ["H", 0.3541, 0.3911, 0.2339], ["H", 0.6184, 0.3589, 0.1966], ["H", 0.9718, 0.3146, 0.2147], ["H", 0.8151, 0.987, 0.8793], ["H", 0.4861, 0.8026, 0.8991], ["H", 0.9745, 0.417, 0.9303], ["H", 0.1856, 0.779, 0.9041]]}, "structure_after_r2scan": {"lattice_angstrom": [[11.46, 0.0, 0.0], [-5.73, 9.924, 0.0], [0.0, 0.0, 25.444]], "sites_fractional": [["Mo", 0.1313, 0.6711, 0.0671], ["Se", 0.7934, 0.3358, 0.0017], ["Se", 0.7985, 0.337, 0.1308], ["Mo", 0.2949, 0.0013, 0.0666], ["Se", 0.9658, 0.671, 0.0016], ["Se", 0.9637, 0.6704, 0.1321], ["Mo", 0.13, 0.1691, 0.0654], ["Se", 0.7977, 0.8365, 0.0], ["Se", 0.7965, 0.8368, 0.1312], ["Mo", 0.2986, 0.5033, 0.0662], ["Se", 0.9631, 0.1692, 0.9999], ["Se", 0.9635, 0.1686, 0.1306], ["Mo", 0.4626, 0.8363, 0.0665], ["Se", 0.1336, 0.506, 0.002], ["Se", 0.1312, 0.5025, 0.1316], ["Mo", 0.4621, 0.3351, 0.0657], ["Se", 0.1305, 0.0025, 0.0006], ["Se", 0.1294, 0.0034, 0.1321], ["Mo", 0.63, 0.6709, 0.0653], ["Se", 0.2971, 0.3364, 0.0001], ["Se", 0.296, 0.3352, 0.1311], ["Mo", 0.7963, 0.0028, 0.0656], ["Se", 0.4636, 0.6706, 0.0004], ["Se", 0.4642, 0.6702, 0.1317], ["Mo", 0.6288, 0.1683, 0.0666], ["Se", 0.296, 0.8363, 0.0011], ["Se", 0.2968, 0.8367, 0.133], ["Mo", 0.7969, 0.5045, 0.0661], ["Se", 0.462, 0.1676, 0.0009], ["Se", 0.4605, 0.167, 0.1313], ["Mo", 0.9641, 0.8372, 0.0664], ["Se", 0.629, 0.5023, 0.0007], ["Se", 0.628, 0.5042, 0.1297], ["Mo", 0.9639, 0.3361, 0.0656], ["Se", 0.6291, 0.0029, 0.0007], ["Se", 0.6301, 0.0023, 0.132], ["O", 0.1925, 0.5325, 0.5087], ["O", 0.9306, 0.549, 0.8076], ["O", 0.6544, 0.4523, 0.8242], ["Mg", 0.8868, 0.7409, 0.6477], ["O", 0.4725, 0.1857, 0.778], ["Mg", 0.939, 0.6741, 0.2752], ["Mg", 0.2712, 0.2373, 0.3182], ["Mg", 0.4963, 0.1357, 0.2527], ["Mg", 0.0637, 0.1178, 0.5964], ["Mg", 0.3002, 0.9054, 0.7023], ["O", 0.7253, 0.2209, 0.843], ["O", 0.2081, 0.0802, 0.5792], ["O", 0.3747, 0.9502, 0.6332], ["Mg", 0.4524, 0.9191, 0.4166], ["O", 0.9495, 0.2673, 0.5381], ["O", 0.2959, 0.6253, 0.3155], ["O", 0.3383, 0.3753, 0.3785], ["O", 0.0537, 0.2687, 0.4543], ["O", 0.1934, 0.3148, 0.5973], ["Mg", 0.6186, 0.9399, 0.5039], ["Mg", 0.1835, 0.0863, 0.4993], ["Mg", 0.7061, 0.9112, 0.6178], ["O", 0.6235, 0.0279, 0.7634], ["Si", 0.5515, 0.4066, 0.6658], ["Si", 0.3464, 0.0578, 0.8071], ["Mg", 0.603, 0.4745, 0.2758], ["O", 0.9678, 0.3535, 0.6372], ["Mg", 0.9106, 0.7974, 0.4043], ["O", 0.6168, 0.7924, 0.7696], ["Mg", 0.4107, 0.799, 0.6227], ["O", 0.5534, 0.0623, 0.4735], ["O", 0.5291, 0.2789, 0.4427], ["O", 0.7935, 0.0683, 0.4718], ["O", 0.8995, 0.976, 0.2768], ["O", 0.1419, 0.7349, 0.8716], ["O", 0.2642, 0.5898, 0.8145], ["O", 0.9609, 0.3999, 0.8945], ["Mg", 0.6387, 0.7014, 0.6974], ["O", 0.556, 0.575, 0.4428], ["Mg", 0.1951, 0.8864, 0.4322], ["O", 0.6258, 0.3333, 0.231], ["O", 0.8577, 0.7758, 0.7242], ["Si", 0.664, 0.0615, 0.3243], ["O", 0.7406, 0.7996, 0.4024], ["O", 0.5261, 0.4417, 0.6045], ["O", 0.2882, 0.8595, 0.367], ["Si", 0.942, 0.1574, 0.4934], ["Mg", 0.0096, 0.4247, 0.4567], ["Si", 0.3608, 0.4337, 0.7252], ["O", 0.0937, 0.4803, 0.3873], ["O", 0.8137, 0.128, 0.3503], ["O", 0.5811, 0.8644, 0.6774], ["O", 0.0002, 0.0698, 0.5208], ["Mg", 0.1634, 0.4277, 0.6453], ["Si", 0.8792, 0.2305, 0.5976], ["Mg", 0.8135, 0.3839, 0.6586], ["Mg", 0.1927, 0.3716, 0.5246], ["Mg", 0.5369, 0.0754, 0.5949], ["O", 0.7354, 0.2268, 0.5946], ["O", 0.7151, 0.7455, 0.6251], ["O", 0.8971, 0.569, 0.6332], ["Mg", 0.9695, 0.7581, 0.8722], ["O", 0.7445, 0.5238, 0.5358], ["Mg", 0.9113, 0.8697, 0.515], ["Mg", 0.2286, 0.6664, 0.3841], ["Mg", 0.089, 0.6449, 0.6526], ["O", 0.8031, 0.7163, 0.8261], ["O", 0.2032, 0.3927, 0.7195], ["O", 0.3893, 0.8127, 0.7468], ["O", 0.0724, 0.5634, 0.724], ["O", 0.0028, 0.3709, 0.7961], ["Mg", 0.6469, 0.3581, 0.5753], ["Mg", 0.4249, 0.3814, 0.4448], ["O", 0.4907, 0.8127, 0.8621], ["Mg", 0.7374, 0.1622, 0.4217], ["O", 0.32, 0.0485, 0.4686], ["O", 0.8038, 0.5791, 0.9028], ["O", 0.24, 0.7524, 0.4598], ["Si", 0.1595, 0.6542, 0.5099], ["O", 0.666, 0.415, 0.3392], ["Si", 0.6958, 0.5867, 0.8625], ["O", 0.5937, 0.6226, 0.318], ["O", 0.4983, 0.1962, 0.5448], ["Mg", 0.0924, 0.4613, 0.3055], ["O", 0.9952, 0.5715, 0.4964], ["O", 0.1113, 0.8287, 0.673], ["Mg", 0.9489, 0.1621, 0.2947], ["Mg", 0.1812, 0.9043, 0.5992], ["Mg", 0.8188, 0.879, 0.7905], ["O", 0.0866, 0.2112, 0.8475], ["Mg", 0.534, 0.2371, 0.3647], ["O", 0.5663, 0.9187, 0.5753], ["Mg", 0.2602, 0.9661, 0.3039], ["O", 0.0757, 0.8651, 0.2578], ["O", 0.9421, 0.5124, 0.2986], ["Mg", 0.6556, 0.2128, 0.7704], ["O", 0.2555, 0.6309, 0.6493], ["O", 0.3974, 0.3986, 0.2665], ["O", 0.7046, 0.7786, 0.5075], ["O", 0.0228, 0.0086, 0.7823], ["Mg", 0.3975, 0.5255, 0.3226], ["Mg", 0.8004, 0.4893, 0.4693], ["Si", 0.0042, 0.9269, 0.2959], ["Si", 0.477, 0.15, 0.4829], ["O", 0.2698, 0.1359, 0.8341], ["Si", 0.6275, 0.738, 0.4488], ["O", 0.4, 0.3343, 0.6932], ["Mg", 0.6661, 0.5721, 0.3781], ["O", 0.3753, 0.4243, 0.7895], ["O", 0.792, 0.0112, 0.8482], ["Mg", 0.402, 0.8146, 0.2922], ["Mg", 0.1536, 0.3423, 0.3886], ["O", 0.5327, 0.8081, 0.4456], ["O", 0.7714, 0.609, 0.2353], ["O", 0.6689, 0.1537, 0.2757], ["Si", 0.9548, 0.4595, 0.762], ["Mg", 0.7967, 0.346, 0.261], ["O", 0.6109, 0.3078, 0.6538], ["Mg", 0.2717, 0.6132, 0.7274], ["Mg", 0.3447, 0.2753, 0.5776], ["O", 0.5972, 0.9004, 0.313], ["O", 0.8368, 0.6065, 0.4109], ["O", 0.8751, 0.09, 0.6139], ["Mg", 0.7941, 0.4108, 0.8645], ["O", 0.3974, 0.1636, 0.3108], ["O", 0.3783, 0.9423, 0.2536], ["Mg", 0.4694, 0.6421, 0.8241], ["O", 0.3029, 0.2945, 0.5023], ["Mg", 0.0556, 0.8915, 0.7361], ["Mg", 0.176, 0.3728, 0.7997], ["Si", 0.0983, 0.0755, 0.8384], ["Mg", 0.8509, 0.4702, 0.368], ["Mg", 0.091, 0.5473, 0.8498], ["O", 0.8079, 0.3698, 0.7349], ["Si", 0.5555, 0.8785, 0.7389], ["Mg", 0.4601, 0.3287, 0.8146], ["Mg", 0.659, 0.625, 0.5642], ["Mg", 0.6095, 0.018, 0.8446], ["O", 0.0368, 0.9523, 0.8799], ["O", 0.1262, 0.3006, 0.3147], ["Mg", 0.7864, 0.5913, 0.7618], ["O", 0.5621, 0.5895, 0.8764], ["O", 0.9675, 0.8135, 0.5764], ["O", 0.0418, 0.8998, 0.4575], ["Mg", 0.9048, 0.2201, 0.8485], ["O", 0.9471, 0.308, 0.2478], ["O", 0.1632, 0.7291, 0.565], ["O", 0.1282, 0.0382, 0.3311], ["O", 0.6486, 0.5279, 0.7047], ["O", 0.901, 0.7879, 0.3285], ["Mg", 0.9378, 0.6328, 0.5601], ["O", 0.2371, 0.9432, 0.7678], ["O", 0.5768, 0.082, 0.372], ["Mg", 0.7201, 0.8192, 0.3227], ["Mg", 0.3237, 0.7961, 0.8253], ["O", 0.8235, 0.3525, 0.4312], ["O", 0.4071, 0.989, 0.8453], ["O", 0.4408, 0.5889, 0.7091], ["H", 0.768, 0.6875, 0.2239], ["H", 0.357, 0.3894, 0.2325], ["H", 0.6361, 0.3762, 0.1974], ["H", 0.9854, 0.3122, 0.2139], ["H", 0.8144, 0.9769, 0.879], ["H", 0.4885, 0.7932, 0.8991], ["H", 0.9724, 0.4018, 0.9319], ["H", 0.1907, 0.7811, 0.9031]]}, "definitions": "The barrier for holes is the channel's valence edge less the insulator's, and that for electrons is the insulator's conduction edge less the channel's. By our own rule, the glass's valence edge passes over one filled level for every 20 anions, which in oxides usually puts it 0.2 to 0.7 eV under the highest, and with nitrogen can put it further. Its conduction edge passes over up to as many empty levels that are spread over fewer than ten atoms.", "run_times": ["r²SCAN and HSE06 on the channel in our DFT code, 2 runs (3 to 12 atoms): 10 to 58 s each on 16 vCPUs (AMD EPYC).", "melt, quench and vibrations of the glass with PET-MAD, 6 runs (132 atoms): 2,830 to 3,625 s each on 4 vCPUs (AMD EPYC).", "r²SCAN relaxation of the glass in our DFT code, 6 runs (132 atoms): 139 to 285 s each on 16 vCPUs (AMD EPYC, Intel Xeon).", "levels of the glass in our DFT code, once with HSE06 and twice with dielectric-dependent PBE0, 6 runs (132 atoms): 309 to 537 s each on 16 vCPUs (AMD EPYC, Intel Xeon).", "melt and quench of the film with PET-MAD, 16 runs (166 atoms): 2,121 to 3,254 s each on 4 vCPUs (AMD EPYC).", "relaxation of the sheet on the film with PET-MAD and D3, 16 runs (202 atoms): 334 to 892 s each on 4 vCPUs (AMD EPYC, Intel Xeon).", "r²SCAN+rVV10 relaxation of the stack in our DFT code, 16 runs (202 atoms): 70 to 158 s each on 16 vCPUs (AMD EPYC, Intel Xeon)."]}